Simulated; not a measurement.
{"formula": "Ba2ScIrO6", "space_group": "Fm-3m", "property": "magnetocrystalline anisotropy and orbital moments", "method": {"name": "r²SCAN with spin–orbit coupling, by second variation with a local stand-in for r²SCAN's exchange–correlation kernel in the spins' response", "program": "dft", "known_error": "On 20 ferromagnetic metals in our tests, given their measured structures and orders, it had the measured easy direction for 15 and the anisotropy constant within a factor of two for 10, but another order can reverse its sign."}, "notes": ["These values belong to the calculated collinear order, which may well not be the real one, and another order would have others.", "The finest k-mesh has 343 points, with 84 empty bands and a smearing of 0.1 eV.", "By its cubic symmetry the crystal has no anisotropy of second order.", "The remaining notes are on the crystal's structure and ground state.", "Without a U, r²SCAN can turn an insulating oxide or halide with moments into a metal.", "The magnetic orders were compared without spin–orbit coupling, which is strong on Ir, and can change which is lowest.", "r²SCAN can give a metal moments that are too large, or that the real one lacks, and can choose the wrong order."], "caution": "The crystal's structure or ground state is in some doubt; see the notes after the results.", "values": {"anisotropy_constant_MJ_per_m3": null}, "structure": {"cell": {"a": 8.145}, "sites": [["Ba", "8c", 0.25, 0.25, 0.25], ["Sc", "4a", 0, 0, 0], ["Ir", "4b", 0.5, 0.5, 0.5], ["O", "24e", 0.2577, 0, 0]], "relaxed_in": "r²SCAN", "starting_structure": "a calculated one from the Materials Project"}, "ground_state": {"method": "r²SCAN", "program": "dft", "energy_above_hull_meV_per_atom": 0, "magnetic_order": "ferromagnetic"}, "notes_on_the_results": {"notes": ["None of the figures below is given as a value, since it is an oxide or a halide that comes out as a metal, which is often false and then spoils the anisotropy.", "Spin–orbit coupling is added to the collinear state by second variation. In r²SCAN the spin moments within atomic spheres are Ir 0.82, O 0.13 μB. The net spin moment gives μ₀M = 0.17 T.", "Orbital moments within atomic spheres, in second variation, with the spins along a, and positive where parallel to the atom's spin: Sc −0.006; Ir 0.179; O 0.017 μB.", "The remaining notes are on the crystal's structure and ground state.", "The Ir ions lie on a symmetry axis and, by a rough count from the net moment, may have their d level partly filled. Uniform strains that split it led to no clearly lower state, but no run started from a Jahn–Teller distortion that alternates from ion to ion. So r²SCAN could have missed a gap that needs such a distortion, or an order of the orbitals or charges.", "By the formula's charges, its Ir has four 5d electrons, and in an octahedron spin–orbit coupling usually leaves such an ion with no moment (J = 0). So the real crystal may well have no moments on Ir, and no order of them. In our tests K₂OsBr₆ and Ba₂YIrO₆ kept their moments even with the coupling, though both are really non-magnetic (Warzanowski et al., doi:10.1103/PhysRevB.108.125120, 2023; and Hammerath et al., arXiv:1707.06027, 2017)."]}, "run_times": {"this_property": ["r²SCAN single point with force-theorem magnetic anisotropy (10 atoms, 7×7×7 k-mesh, spin-polarised): 39 s on 4 vCPUs (AMD EPYC)."]}}